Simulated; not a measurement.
{"formula": "Rb2Pu(PO4)2", "space_group": "P-3", "property": "relaxed structure and formation energy", "method": {"name": "r²SCAN", "program": "dft", "known_error": "On compounds of Pa to Cm in our tests, with or without rVV10, it missed over 50 measured formation enthalpies by 0.07 to 0.08 eV per atom and 147 volumes by 2.2% on average."}, "notes": ["A learned potential took the relaxation's first steps, and DFT finished it. No distortion of lower symmetry was looked for, except any that an order of spins or orbitals brings, so the crystal may be unstable against one.", "The values with spin–orbit coupling rest on a further run, with no atom moved and the spins started along c. All the others leave it out. With Pa to Cm we haven't tested the coupling's effect on the formation energy against measurement, and it can differ much between functionals and between programs.", "The hull is built from a list of measured and predicted phases of these elements, in the same method. Most of those were relaxed by a learned potential and then loosely by DFT, which in a few left the potential's cell as it was.", "In our tests the cohesive energies of Th to Cm missed by up to 1 eV per atom.", "The density takes Pu's mass number as 244.", "A label such as O1 counts that element's sites, in the structure's order.", "Our list of phases has no other structure of this formula, so none was compared.", "A partly filled 5f shell has several states in r²SCAN, and a calculation can end in one that is up to 0.1 eV per atom above the lowest, with another gap and another ranking of the magnetic orders.", "The moments on plutonium are the spins alone, without the orbital moment, which opposes the spin and is usually as large or larger. The real moments on plutonium, and their order, may be quite different, or they may vanish.", "Plutonium has no stable isotope, so this crystal is radioactive.", "r²SCAN can choose the wrong magnetic order, or give one to a crystal that really has none."], "caution": "Some of these results are doubtful; see the notes after them.", "structure": {"cell": {"a": 5.267, "c": 9.676}, "sites": [["Rb", "2d", "1/3", "2/3", 0.3565], ["Pu", "1a", 0, 0, 0], ["P", "2d", "1/3", "2/3", 0.8043], ["O", "2d", "1/3", "2/3", 0.6478], ["O", "6g", 0.0807, 0.3722, 0.8606]], "relaxed_in": "r²SCAN", "before_relaxation": {"source": "a guess, made by putting other elements into another crystal's structure, and relaxing or resizing it with learned potentials", "space_group": "P-3", "cell": {"a": 5.367, "c": 9.477}, "sites": [["Rb", "2d", "1/3", "2/3", 0.3524], ["Pu", "1a", 0, 0, 0], ["P", "2d", "1/3", "2/3", 0.8041], ["O", "2d", "1/3", "2/3", 0.6448], ["O", "6g", 0.0973, 0.3716, 0.8606]]}}, "values": {"formation_energy_eV_per_atom": -2.735, "energy_above_hull_meV_per_atom": 0, "cohesive_energy_eV_per_atom": 5.37, "band_gap_eV": 1.4, "gap_is_direct": false, "least_direct_gap_eV": 1.42, "density_g_per_cm3": 4.32, "volume_Å3_per_atom": 17.88, "magnetic_order": "ferromagnetic", "kind_of_order_is_decided_in_this_method": false, "net_moment_μB_per_formula_unit": 4.0, "formation_energy_with_spin_orbit_eV_per_atom": -2.748, "band_gap_with_spin_orbit_eV": 1.48, "dimensions_of_bonding": 3, "is_polar": false, "nearest_neighbours_Å": {"P–O": 1.51, "Pu–O": 2.24, "Rb–O": 2.82}, "neighbours": {"Rb": "7 O (1 at 2.82, 3 at 2.96 and 3 at 3.04 Å)", "Pu": "6 O at 2.24 Å [PuO₆ octahedron]", "P": "4 O (1 at 1.51 and 3 at 1.55 Å)", "O1": "1 P at 1.51 Å and 4 Rb (1 at 2.82 and 3 at 3.04 Å)", "O2": "1 P at 1.55 Å, 1 Pu at 2.24 Å and 1 Rb at 2.96 Å"}, "lowest_mixture_of_other_formulas": [{"formula": "RbPO3", "space_group": "P2_1/c", "share_of_atoms": 0.769, "formation_energy_eV_per_atom": -2.446, "structure_is_from": "the Materials Project"}, {"formula": "PuO2", "space_group": "Fm-3m", "share_of_atoms": 0.231, "formation_energy_eV_per_atom": -3.581, "structure_is_from": "the Materials Project"}], "energy_above_that_mixture_meV_per_atom": -27}, "notes_on_the_results": {"notes": ["Through its 6 O, Pu shares corners with 6 P. Through its 4 O, P shares corners with 3 Pu. That count leaves out Rb.", "The formation energy is relative to bcc Rb, distorted δ-Pu (not its usual form, antiferromagnetic in r²SCAN, unlike the real metal), black P (measured enthalpies usually start from red P or else from white P, which lies higher) and O₂ molecules.", "The relaxed crystal is itself among the listed phases, one built by analogy with a form of Rb₂ZrP₂O₈.", "The magnetic order is undecided, since the lowest states are too close to rank with confidence.", "The band gap is indirect, from a point near k = (0.33, 0.33, 0.16) to A. Both edges of the gap belong to the majority spin. The least direct gap within one spin lies at M. r²SCAN puts the filled 5f levels of plutonium too high and the empty ones too low, so the real gap may be much wider than r²SCAN's, as it was by 1.5 to 2 eV in our tests of three dioxides. Here k is in the reciprocal axes of the conventional cell."]}, "run_times": {"relaxation_and_ground_state": ["The learned potential PET-OMat, first guess at the structure, which DFT may not use (13 atoms): 9 s on 4 vCPUs (Intel Xeon).", "r²SCAN single point, 4 runs (13 atoms, spin-polarised): from 22 s (72 k-points, light settings) to 44 s (96 k-points, light settings) on 4 vCPUs, summing to 2.0 min.", "r²SCAN single point, 6 runs (spin-polarised): from 13 s (26 atoms, 36 k-points, light settings) to 59 s (52 atoms, 24 k-points, light settings) on 16 vCPUs, summing to 2.9 min.", "r²SCAN relaxation, 3 runs (spin-polarised): from 49 s (13 atoms, 48 k-points, 9 steps) to 2.3 min (26 atoms, 98 k-points, 8 steps) on 16 vCPUs, summing to 5.1 min.", "r²SCAN single point with band energies, 2 runs (13 atoms, 196 k-points, spin-polarised): 15 s (bands at 54 k-points) and 34 s (bands at 21 k-points) on 16 vCPUs.", "r²SCAN single point with band energies (13 atoms, 32 k-points, bands at 15 k-points, spin-polarised): 34 s on 4 vCPUs (AMD EPYC).", "r²SCAN+SOC single point with band energies (13 atoms, 32 k-points, bands at 15 k-points): 27 s on 16 vCPUs (AMD EPYC).", "Together these used 2.6 vCPU-hours."]}}